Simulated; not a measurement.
{"formula": "LaMg2Bi2", "space_group": "P-3m1", "property": "plasma frequency and Fermi velocity", "method": {"name": "r²SCAN+rVV10", "program": "The DFT code and BoltzTraP2 26.3.1", "known_error": "In our tests on 28 metals, its plasma frequencies missed the measured ones by 13% in the median and were mostly too high, most of all in the magnets Fe and FeSn, at 1.7 and 2.6 times the measured."}, "notes": ["BoltzTraP2 interpolated the bands from 419 irreducible k-points. The sums over the Fermi surface are at 300 K, without spin–orbit coupling. The plasma frequency is Drude's, unscreened. All electrons are taken to have one mean free path λ, which isn't calculated. Correlations that make electrons heavier are left out."], "structure": {"cell": {"a": 4.779, "c": 7.701}, "sites": [["La", "1a", 0, 0, 0], ["Mg", "2d", "1/3", "2/3", 0.3634], ["Bi", "2d", "1/3", "2/3", 0.7478]], "relaxed_in": "r²SCAN+rVV10", "starting_structure": "a calculated one from the Alexandria database"}, "values": {"plasma_frequency_eV": 3.23, "rms_fermi_velocity_1e5_m_per_s": 4.97, "resistivity_times_mean_free_path_1e-16_ohm_m2": 25.0, "lowest_plasma_frequency_eV": 1.15, "highest_plasma_frequency_eV": 3.87, "resistivity_times_mean_free_path_along_best_axis_1e-16_ohm_m2": 17.5, "resistivity_times_mean_free_path_along_worst_axis_1e-16_ohm_m2": 163}, "ground_state": {"method": "r²SCAN+rVV10", "program": "dft", "energy_above_hull_meV_per_atom": 43, "magnetic_order": "none"}, "notes_on_the_results": {"notes": ["The plasma frequency is 3.87 eV in the ab plane and 1.15 along c, with a root mean square of 3.23. On their own k-mesh, these sums have 0.49 states per eV and atom at the Fermi level.", "The resistivity times λ is 17.5 × 10⁻¹⁶ Ω m² in the ab plane and 163 along c, with a harmonic mean of 25.0."]}, "run_times": {"this_property": ["r²SCAN+rVV10 single point with band energies (5 atoms, 320 k-points, bands at 69 k-points): 13 s on 4 vCPUs (AMD EPYC).", "r²SCAN+rVV10 single point with band energies, 4 runs (5 atoms, 320 k-points): from 6 s (bands at 173 k-points) to 10 s (bands at 419 k-points) on 16 vCPUs (AMD EPYC), summing to 31 s.", "BoltzTraP2, band interpolation and Boltzmann transport, 3 runs (5 atoms, 4 bands): from 4 s (69 irreducible k-points) to 5 s (419 irreducible k-points) on 4 vCPUs (AMD EPYC), summing to 13 s.", "Together these used 10 vCPU-minutes."]}}